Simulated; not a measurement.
{"formula": "C9H12N2O4", "space_group": "P2_1", "property": "electric field gradients and quadrupole couplings", "method": {"name": "r²SCAN+rVV10", "program": "dft", "known_error": "In our tests on 74 crystals, 83 quadrupole couplings of various elements lay typically 10% from the measured ones, and within 25% four times in five, though small ones can be far off."}, "notes": ["The gradients are for atoms at rest. Vzz is the tensor's principal value of largest size. A coupling is the size of eQVzz/h, for the isotope's tabulated quadrupole moment Q (Stone, IAEA, INDC(NDS)-0833, 2021). A site's number counts its element's sites in the structure's order.", "Our tests had no ²H, and no ¹⁴N in a molecule. Where water or a CH₃, NH₃ or NH₄ group turns, a measured coupling is an average, and can be far smaller.", "The remaining notes are on the crystal's structure and ground state.", "In a crystal of molecules, the gap in r²SCAN+rVV10 was typically 35 to 45% narrower than by G₀W₀ in our tests."], "caution": "Some of these results are doubtful; see the notes after them.", "structure": {"cell": {"a": 6.053, "b": 5.331, "c": 14.367, "beta": 93.22}, "sites": [["C", "2a", 0.0133, 0, 0.0886], ["C", "2a", 0.0307, 0.2508, 0.7579], ["C", "2a", 0.0376, 0.586, 0.6407], ["C", "2a", 0.0562, 0.7711, 0.1473], ["C", "2a", 0.1355, 0.7851, 0.5972], ["C", "2a", 0.1498, 0.4584, 0.7143], ["C", "2a", 0.3483, 0.8559, 0.628], ["C", "2a", 0.3643, 0.5323, 0.7432], ["C", "2a", 0.4646, 0.732, 0.7003], ["H", "2a", 0.029, 0.9555, 0.0148], ["H", "2a", 0.0723, 0.6406, 0.2908], ["H", "2a", 0.0488, 0.8842, 0.5405], ["H", "2a", 0.0824, 0.9302, 0.8335], ["H", "2a", 0.1274, 0.0265, 0.3831], ["H", "2a", 0.1566, 0.5655, 0.9042], ["H", "2a", 0.2113, 0.6751, 0.1371], ["H", "2a", 0.2738, 0.2039, 0.0707], ["H", "2a", 0.345, 0.1522, 0.9192], ["H", "2a", 0.3695, 0.2895, 0.2773], ["H", "2a", 0.455, 0.4318, 0.7987], ["H", "2a", 0.4922, -0.0016, 0.9922], ["O", "2a", 0.1625, 0.1945, 0.1176], ["O", "2a", 0.3414, 0.1832, 0.5232], ["O", "2a", 0.3571, 0.6218, 0.3923], ["O", "2a", 0.4462, 0.1697, 0.9767], ["N", "2a", 0.1357, 0.1112, 0.8368], ["N", "2a", 0.4514, 0.0673, 0.5831]], "relaxed_in": "r²SCAN+rVV10", "starting_structure": "a measured one from the Crystallography Open Database"}, "values": {"sites": {"C1": {"Vzz_1e21_V_per_m2": 3.41, "asymmetry": 0.27}, "C2": {"Vzz_1e21_V_per_m2": 2.64, "asymmetry": 0.36}, "C3": {"Vzz_1e21_V_per_m2": 2.98, "asymmetry": 0.13}, "C4": {"Vzz_1e21_V_per_m2": 2.44, "asymmetry": 0.45}, "C5": {"Vzz_1e21_V_per_m2": 3.45, "asymmetry": 0.26}, "C6": {"Vzz_1e21_V_per_m2": 3.27, "asymmetry": 0.3}, "C7": {"Vzz_1e21_V_per_m2": -3.0, "asymmetry": 0.71}, "C8": {"Vzz_1e21_V_per_m2": 2.67, "asymmetry": 0.04}, "C9": {"Vzz_1e21_V_per_m2": 3.37, "asymmetry": 0.21}, "H1": {"Vzz_1e21_V_per_m2": 2.63, "asymmetry": 0.07, "isotope": "2H", "quadrupole_coupling_size_MHz": 0.182, "highest_NQR_line_MHz": 0.14}, "H2": {"Vzz_1e21_V_per_m2": 2.73, "asymmetry": 0.1, "isotope": "2H", "quadrupole_coupling_size_MHz": 0.189, "highest_NQR_line_MHz": 0.147}, "H3": {"Vzz_1e21_V_per_m2": 2.86, "asymmetry": 0.03, "isotope": "2H", "quadrupole_coupling_size_MHz": 0.198, "highest_NQR_line_MHz": 0.15}, "H4": {"Vzz_1e21_V_per_m2": 3.43, "asymmetry": 0.04, "isotope": "2H", "quadrupole_coupling_size_MHz": 0.237, "highest_NQR_line_MHz": 0.18}, "H5": {"Vzz_1e21_V_per_m2": 2.77, "asymmetry": 0.05, "isotope": "2H", "quadrupole_coupling_size_MHz": 0.191, "highest_NQR_line_MHz": 0.146}, "H6": {"Vzz_1e21_V_per_m2": 2.63, "asymmetry": 0.08, "isotope": "2H", "quadrupole_coupling_size_MHz": 0.182, "highest_NQR_line_MHz": 0.14}, "H7": {"Vzz_1e21_V_per_m2": 2.78, "asymmetry": 0.07, "isotope": "2H", "quadrupole_coupling_size_MHz": 0.192, "highest_NQR_line_MHz": 0.147}, "H8": {"Vzz_1e21_V_per_m2": 3.33, "asymmetry": 0.17, "isotope": "2H", "quadrupole_coupling_size_MHz": 0.23, "highest_NQR_line_MHz": 0.182}, "H9": {"Vzz_1e21_V_per_m2": 2.53, "asymmetry": 0.16, "isotope": "2H", "quadrupole_coupling_size_MHz": 0.175, "highest_NQR_line_MHz": 0.138}, "H10": {"Vzz_1e21_V_per_m2": 2.87, "asymmetry": 0.03, "isotope": "2H", "quadrupole_coupling_size_MHz": 0.198, "highest_NQR_line_MHz": 0.15}, "H11": {"Vzz_1e21_V_per_m2": 2.88, "asymmetry": 0.05, "isotope": "2H", "quadrupole_coupling_size_MHz": 0.199, "highest_NQR_line_MHz": 0.152}, "H12": {"Vzz_1e21_V_per_m2": 3.61, "asymmetry": 0.11, "isotope": "2H", "quadrupole_coupling_size_MHz": 0.249, "highest_NQR_line_MHz": 0.194}, "O1": {"Vzz_1e21_V_per_m2": -16.2, "asymmetry": 0.98, "isotope": "17O", "quadrupole_coupling_size_MHz": 10.0, "highest_NQR_line_MHz": 2.66}, "O2": {"Vzz_1e21_V_per_m2": -22.2, "asymmetry": 0.66, "isotope": "17O", "quadrupole_coupling_size_MHz": 13.7, "highest_NQR_line_MHz": 3.85}, "O3": {"Vzz_1e21_V_per_m2": -21.7, "asymmetry": 0.71, "isotope": "17O", "quadrupole_coupling_size_MHz": 13.5, "highest_NQR_line_MHz": 3.74}, "O4": {"Vzz_1e21_V_per_m2": -12.3, "asymmetry": 0.83, "isotope": "17O", "quadrupole_coupling_size_MHz": 7.62, "highest_NQR_line_MHz": 2.07}, "N1": {"Vzz_1e21_V_per_m2": -6.62, "asymmetry": 0.79, "Vzz_axis": "at 43° to the line to its nearest atom, an H", "isotope": "14N", "quadrupole_coupling_size_MHz": 3.27, "highest_NQR_line_MHz": 3.1}, "N2": {"Vzz_1e21_V_per_m2": -2.46, "asymmetry": 0.08, "Vzz_axis": "at 61° to its shortest bond (to O)", "isotope": "14N", "quadrupole_coupling_size_MHz": 1.22, "highest_NQR_line_MHz": 0.937}}}, "ground_state": {"method": "r²SCAN+rVV10", "program": "dft", "energy_above_hull_meV_per_atom": 333, "magnetic_order": "none"}, "notes_on_the_results": {"notes": ["By Löwdin's projections, N1's p orbital along the axis of Vzz holds 1.58 electrons, and the two across it 1.21 each on average; N2's p orbital along the axis of Vzz holds 1.13 electrons, and the two across it 1.05 each on average. These counts move charge from anions to cations, so they compare only between sites with like neighbours, and to about 0.03 electron. In our tests such counts followed large changes of a gradient, but not always those of about 10%.", "Where the asymmetry is near 1, Vzz's sign and axis say little.", "The remaining notes are on the crystal's structure and ground state.", "Its volume ends 8% smaller than in the measured structure from which it began. The calculation leaves out thermal and zero-point expansion."]}, "run_times": {"this_property": ["r²SCAN+rVV10 single point with electric field gradients (54 atoms, 80 k-points): 26 s on 16 vCPUs (AMD EPYC).", "r²SCAN+rVV10 single point (54 atoms, 80 k-points): 33 s on 16 vCPUs (AMD EPYC).", "Together these used 16 vCPU-minutes."]}}